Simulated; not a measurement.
{"title": "Selective deposition: binding and first reactions of Hf(OtBu)₄ [tetrakis(tert-butoxo)hafnium] on amorphous Al₂O₃ with 7.2 F per nm²", "notation": "A star marks what is bound to the surface. OtBu is tert-butoxo.", "series": [{"series": "Selective deposition: Hf(OtBu)₄ [tetrakis(tert-butoxo)hafnium] on each surface", "what_changes": "the surface"}, {"series": "Selective deposition: each precursor on amorphous Al₂O₃ with 7.2 F per nm²", "what_changes": "the precursor"}], "method": {"slab": "The slab was cut from a glass that the learned potential PET-MAD-S 1.6 quenched from the melt, and that r²SCAN+rVV10 relaxed to zero stress. Its lower part is held, and carries three split water molecules. That potential placed the water, and annealed the slab, and r²SCAN+rVV10 then chose among several forms. The top's F atoms took the places of the hydroxyls from four split water molecules. The cell holds 2 copies of that patch, and the counts and areas in its description are for one. For this record DFT relaxed all but the 104 held atoms of the slab's 206 (Al₇₂H₁₂O₁₀₆F₁₆), in a periodic cell of 14.95 by 14.84 Å at 92° (2.22 nm²) that is 35 Å high.", "dft": "Plane-wave PAW DFT, with a cutoff of 570 eV (around which the plane waves fade out), the Γ point alone, Gaussian smearing of 0.01 eV and a dipole correction. Each gas is one molecule in a box, at the same cutoff. Structures were converged on r²SCAN+rVV10's own forces, to 0.03 eV/Å unless a doubt says otherwise, by our optimiser, in which a learned potential only chooses the next point. Each energy is then a single point with a search for lower electronic states, magnetic ones included. The values in HSE06-D3(BJ), optB88-vdW, rev-vdW-DF2 and ωB97M-V are such single points on r²SCAN+rVV10's structures, and not those methods' own minima or saddles.", "search_for_poses": "Poses of the whole molecule were proposed by the learned potential PET-MAD-S 1.6.0 and another learned potential, from 240 starts and by brief heating. DFT relaxed 6 of the lowest. The bound state is the lowest that stayed whole, of those and of the reactions' own starts, and a lower one may exist.", "search_for_reactions": "The sorts of reaction were chosen by rule, from the molecule's groups and the face's sites. Each was searched with the potential PET-MAD (PET-MAD-S 1.6, learned from r²SCAN without spin), with D3(BJ) added, from many docked starts at a few sites of each kind and from the lowest poses, by climbing from half-made bonds and by driving them. A second search with a learned potential proposed further paths. DFT followed the likeliest paths of the likeliest sorts, going by their tops and by how firmly their products are held. A product is its own path's, and a lower one may lie at another site. A saddle has a negative curvature in DFT, and was followed down on both sides. No barrier was searched for between the gas, the bound state and a path's own start. A lower path, or another reaction altogether, may exist.", "warnings": "The optimiser's points go through the program's interface for dynamics, which can warn of a trajectory's energy whenever the search jumps to an unrelated structure. A real change of electronic state at a given structure shows against its single point, and is then listed as a doubt.", "states": "All of these are r²SCAN+rVV10's, unless a key names another method. An atom's number is its place in the cell, and a bonded neighbour is any atom within about 1.3 times the sum of the covalent radii, which at a saddle can be a mere contact. Energies count from the surface before the step, with any arriving gas far away. An imaginary wavenumber is from DFT's curvature along a direction that the optimiser's model gave, so its size is a lower limit. A slab's gap and edges are those of the whole thin slab at its k-points, surface states and underside included, so they aren't the material's own. Where a molecule has no bound empty level, its LUMO is a state of its box. The dipole is the whole cell's, and is positive where its positive end is on top. Positions are those of the molecule and the atoms that hold it, with the vacuum along +z."}, "known_errors": ["This method's transition states missed our check against measurements: r²SCAN+rVV10 put 18 of 19, mostly of small molecules on silicon and metals, lower against the gas than experiments do, and was off by 0.38 eV on average (76% of their mean size, or 3.7 decades in a rate at 250 °C), and rev-vdW-DF2 by 0.30 eV (59%). A second check judged r²SCAN+rVV10's mean errors by pass marks that we fixed beforehand. Its measurements are mostly of small molecules, and its desorptions mostly of weakly bound ones, near 200 K. The 55 free-energy barriers to desorption from metals were 22% off, mostly too high, which passes, but is no better than guessing one value for all (rev-vdW-DF2 was 30% off, mostly too low, and misses). Without Au and Ag r²SCAN+rVV10's error is 32%, which would miss. The 31 on bare oxides and graphite were 18% off, which passes (rev-vdW-DF2 was 29% off, and misses). The 20 prefactors of desorption were 1.5 decades off, mostly too high, which only just passes, but is no better than guessing one value for all. The 16 free-energy barriers to a first reaction on metals were 26% off, mostly too low, which misses (rev-vdW-DF2 was 26% off, mostly too low, and misses). The 14 free-energy barriers to a layer's decomposition on metals were 51% off, mostly too high, which misses, and is no better than guessing one value for all (rev-vdW-DF2 was 50% off, and misses). The worst was four times too high, in a perfect layer that left its fragments no free site, and 3 more layers gave no value. The 10 chances that a precursor reacts at a collision were 4.2 decades off, too high in 8, which misses, and is no better than guessing one value for all (rev-vdW-DF2 was 4.0 decades off, too high in 8, and misses). About half of those references are our estimates from the dose that saturates a face, whereas the calculation is for its best site. The 12 chances that H₂ or CH₄ reacts at a collision with a metal were 1.6 decades off, too high in 12, which passes (rev-vdW-DF2 was 1.0 decades off, too high in 10, and passes). The 43 full layers' densities were 27% off, which misses. On metals the outcome was right for 42 of 43 molecules that react on heating, and 18 of 27 that leave whole, which misses. Another 5 of its slowest cases hadn't ended. No rate was checked for a precursor of Mo, Ru or Hf, on a native oxide, or for any precursor on a layer.", "In r²SCAN+rVV10, 39 bound states moved by 0.02 eV on average (1% of the binding), and by 0.2 eV at most. The tops of 34 fastest reactions moved by 0.11 eV (11% of the barrier): four were lower by 0.1 to 0.5 eV, and three were higher, the worst by 0.8 and 1.2 eV. Once a slower reaction's top fell by 0.5 eV, which made it the fastest. Both searches share their potentials and their rules for sites, so they can miss the same path.", "Outside the rates, energies are electronic ones, extrapolated to no smearing, with no zero-point, thermal or entropy terms and no spin–orbit coupling. They hold for this slab and coverage, and the slab's size wasn't varied for this case.", "The face is one ideal slab, without steps, defects or impurities other than any that its description names, and it carries one such molecule in each cell.", "These are calculated steps on ideal slabs, and no forecast of whether or where a film grows, even where the methods agree. A rule that we built on such steps called 22 of 50 published cases of selective deposition rightly (44%), where always saying “no selectivity” gets 25.", "The fluorinated Al₂O₃ slab isn't in its lowest form. The values here count from the slab as it was prepared, unless they say otherwise."], "doubts": ["This is one patch of 1.1 nm² of one glass, whose sites differ from each other and from other patches'.", "Some of these results are doubtful; see the notes after them."], "binding": {"value": {"quantity": "adsorption energy, which is negative where it binds. With its sign turned it's the barrier to desorption, if none lies in the way of adsorption", "eV": {"r²SCAN+rVV10": -2.8, "HSE06-D3(BJ)": -2.75, "optB88-vdW": -2.84, "rev-vdW-DF2": -2.27, "ωB97M-V": -2.97}, "agreement": "The slab's 5 methods with dispersion agree on the sign, and span 0.70 eV, or 25% of r²SCAN+rVV10's value."}, "relaxed_poses_above_the_lowest_in_r²SCAN+rVV10_eV": "0.00, 0.16, 0.24, 0.31, 0.42, 0.94. These are the relaxations' own energies, before any search for a lower magnetic state.", "held_by": "2 bonds between its O and the face's Al and 2 bonds between its Hf and the face's F", "shortest_distances_Å": {"its O to the face's Al": 1.77, "its Hf to the face's F": 2.18}, "its_most_stretched_bond": "Hf–O, by 14%", "states": {"the surface alone": {"bonded_neighbours_Å": {"Al168": "F201 1.66, F200 2.03, O172 1.79, O154 1.89, O173 1.95", "F200": "Al150 1.72, Al168 2.03"}, "bader_charges_e": {"Al168": 2.6, "F200": -0.9}, "gap_eV": {"r²SCAN+rVV10": 4.52, "HSE06-D3(BJ)": 5.56}, "band_edges_from_the_vacuum_eV": {"r²SCAN+rVV10": {"highest_filled": -8.39, "lowest_empty": -3.87}, "HSE06-D3(BJ)": {"highest_filled": -9.28, "lowest_empty": -3.72}}, "dipole_e_Å": -2.7}, "the free molecule": {"bonded_neighbours_Å": {"Hf207": "O254 1.92, O212 1.92, O240 1.92, O226 1.92", "O212": "C209 1.41, Hf207 1.92"}, "bader_charges_e": {"Hf207": 2.64, "O212": -1.27}, "homo_lumo_gap_eV": {"r²SCAN+rVV10": 5.78, "HSE06-D3(BJ)": 6.29}}, "the bound molecule": {"bonded_neighbours_Å": {"Al168": "O172 1.72, O173 1.77, O212 1.77, F201 1.72", "F200": "Al150 1.79, Hf207 2.18", "Hf207": "O226 1.90, O240 1.91, O254 2.07, O212 2.19, F200 2.18, F201 2.31", "O212": "C209 1.48, Al168 1.77, Hf207 2.19"}, "bader_charges_e": {"Al168": 2.59, "F200": -0.86, "Hf207": 2.7, "O212": -1.37, "sum over the atoms from the gas": 0.03}, "gap_eV": {"r²SCAN+rVV10": 4.1, "HSE06-D3(BJ)": 5.05}, "dipole_e_Å": -1.11}}, "vibrations": {"method": "r²SCAN+rVV10, harmonic, with imaginary wavenumbers written as negative", "moving_atoms": "C16H36F2HfO4", "zero_point_energy_less_the_reactants_eV": 0.17, "wavenumbers_per_cm": [3146, 3138, 3135, 3131, 3126, 3122, 3121, 3116, 3113, 3112, 3111, 3108, 3107, 3106, 3105, 3103, 3102, 3100, 3100, 3100, 3099, 3098, 3098, 3093, 3047, 3037, 3031, 3029, 3028, 3024, 3023, 3023, 3022, 3021, 3020, 3017, 1513, 1512, 1509, 1507, 1497, 1497, 1494, 1493, 1492, 1490, 1490, 1488, 1480, 1475, 1475, 1473, 1473, 1470, 1469, 1466, 1464, 1462, 1460, 1458, 1419, 1417, 1411, 1409, 1394, 1389, 1389, 1385, 1382, 1381, 1380, 1377, 1279, 1274, 1268, 1266, 1257, 1255, 1254, 1253, 1212, 1194, 1192, 1180, 1059, 1054, 1053, 1050, 1047, 1046, 1043, 1042, 1041, 1008, 962, 961, 957, 952, 937, 929, 924, 921, 918, 916, 914, 913, 913, 895, 797, 794, 792, 789, 619, 593, 547, 541, 534, 508, 493, 488, 484, 479, 477, 473, 466, 449, 409, 400, 393, 374, 367, 363, 357, 354, 352, 335, 322, 310, 307, 300, 294, 288, 281, 276, 274, 272, 267, 262, 261, 255, 221, 220, 218, 214, 204, 191, 185, 167, 154, 148, 132, 127, 120, 112, 109, 99, 95, 85, 75, 63, 57, 53, 44, 41, 33, 29, 23]}, "positions_Å": "Al150 9.89 5.71 16.34; Al168 9.44 9.52 15.94; O172 10.81 8.84 15.15; O173 9.36 10.83 14.75; F200 10.27 7.26 17.17; F201 8.13 8.40 16.08; Hf207 8.49 7.86 18.29; C208 9.46 10.74 19.92; C209 9.74 10.99 18.45; C210 11.22 11.23 18.21; C211 8.89 12.13 17.92; O212 9.36 9.77 17.70; H213 9.67 11.64 20.49; H214 8.41 10.47 20.07; H215 10.08 9.93 20.30; H216 11.80 10.36 18.52; H217 11.56 12.09 18.79; H218 11.42 11.45 17.16; H219 9.09 12.31 16.86; H220 9.11 13.04 18.46; H221 7.83 11.89 18.04; C222 10.20 7.49 22.16; C223 10.44 6.96 20.75; C224 10.38 5.44 20.72; C225 11.78 7.44 20.19; O226 9.40 7.47 19.91; H227 9.22 7.19 22.51; H228 10.96 7.11 22.84; H229 10.25 8.58 22.17; H230 11.20 5.02 21.30; H231 9.44 5.10 21.17; H232 10.44 5.07 19.70; H233 11.92 7.09 19.17; H234 11.83 8.53 20.19; H235 12.60 7.07 20.81; C236 5.94 8.64 21.10; C237 5.64 8.88 19.62; C238 4.40 8.09 19.19; C239 5.43 10.36 19.33; O240 6.76 8.43 18.87; H241 5.11 8.99 21.72; H242 6.09 7.58 21.29; H243 6.85 9.17 21.39; H244 4.53 7.03 19.37; H245 4.21 8.25 18.12; H246 3.53 8.43 19.75; H247 4.55 10.74 19.86; H248 6.30 10.94 19.66; H249 5.29 10.52 18.26; C250 7.54 3.69 17.13; C251 7.20 5.05 17.70; C252 7.00 4.94 19.21; C253 5.97 5.61 17.03; O254 8.29 5.98 17.44; H255 6.67 3.03 17.21; H256 7.79 3.79 16.07; H257 8.39 3.24 17.63; H258 6.17 4.27 19.42; H259 6.78 5.91 19.65; H260 7.90 4.54 19.67; H261 5.09 4.99 17.21; H262 6.12 5.66 15.95; H263 5.76 6.62 17.38"}, "reactions": [{"sort": "scission of its Hf–OtBu bond", "equation": "Hf(OtBu)₄ → Hf(OtBu)₃* + OtBu*", "reacting_bonds": {"where_the_path's_search_began": "with the molecule's Hf brought to an O atom bonded to three Al, and its O to an Al atom bonded to two F and two O, across the bond between those", "bonds_to_form": ["Hf207–O180", "O254–Al150"], "bonds_to_break": ["Hf207–O254"], "bonds_free_to_break_or_stay": ["O180–Al150"]}, "outcome": "One saddle was found on the path.", "doubts": ["Some of these results are doubtful; see the notes after them."], "values": [{"quantity": "barrier, from the bound molecule to the highest saddle", "eV": {"r²SCAN+rVV10": 0.25, "HSE06-D3(BJ)": 0.25, "optB88-vdW": 0.22, "rev-vdW-DF2": 0.3, "ωB97M-V": 0.23}, "agreement": "The slab's 5 methods with dispersion span 0.08 eV, or 32% of r²SCAN+rVV10's value."}, {"quantity": "energy of the highest saddle, from the reactants apart", "eV": {"r²SCAN+rVV10": -2.56, "HSE06-D3(BJ)": -2.5, "optB88-vdW": -2.62, "rev-vdW-DF2": -1.98, "ωB97M-V": -2.74}, "agreement": "The slab's 5 methods with dispersion agree on the sign, and span 0.76 eV, or 30% of r²SCAN+rVV10's value."}, {"quantity": "reaction energy with all the products on the surface, from the reactants apart", "eV": {"r²SCAN+rVV10": -4.0, "HSE06-D3(BJ)": -4.03, "optB88-vdW": -4.07, "rev-vdW-DF2": -3.42, "ωB97M-V": -4.13}, "agreement": "The slab's 5 methods with dispersion agree on the sign, and span 0.71 eV, or 18% of r²SCAN+rVV10's value."}], "states": [{"state": "the path's start", "is": "a minimum", "energy_eV": -2.57, "lengths_Å": {"Hf207–O180": 2.13, "O254–Al150": 1.77, "Hf207–O254": 2.37, "O180–Al150": 3.54}, "bonded_neighbours_Å": {"Al150": "F203 1.77, F200 1.83, F201 1.90, O254 1.77, O154 1.82", "O180": "Al178 1.83, Al108 1.87, Hf207 2.13", "Hf207": "O226 1.92, O240 1.93, O180 2.13, O212 2.17, O254 2.37, F200 2.20", "O254": "C251 1.46, Al150 1.77, Hf207 2.37"}, "bader_charges_e": {"Al150": 2.6, "O180": -1.59, "Hf207": 2.72, "O254": -1.37, "sum over the atoms from the gas": -0.05}, "gap_eV": {"r²SCAN+rVV10": 3.69, "HSE06-D3(BJ)": 4.61}, "dipole_e_Å": -1.28, "other_bonds_since_the_reactants": "Al125–F203, Al150–F201, Al178–O212 and F200–Hf207 formed, and O112–Al178 parted"}, {"state": "the saddle", "is": "a saddle", "energy_eV": -2.56, "lengths_Å": {"Hf207–O180": 2.13, "O254–Al150": 1.75, "Hf207–O254": 2.63, "O180–Al150": 3.64}, "angles_deg": {"O254–Hf207–O180": 106, "Al150–O180–Hf207": 65, "Hf207–O254–Al150": 97, "O180–Al150–O254": 82}, "imaginary_wavenumber_per_cm": 39, "bonded_neighbours_Å": {"Al150": "O254 1.75, O154 1.84, F203 1.78, F200 1.79, F201 1.94", "O180": "Al178 1.81, Al108 1.87, Hf207 2.13", "Hf207": "O226 1.91, O240 1.93, O180 2.13, O212 2.14, O254 2.63, F200 2.13", "O254": "C251 1.45, Al150 1.75, Hf207 2.63"}, "bader_charges_e": {"Al150": 2.6, "O180": -1.59, "Hf207": 2.71, "O254": -1.38, "sum over the atoms from the gas": -0.05}, "gap_eV": {"r²SCAN+rVV10": 3.71, "HSE06-D3(BJ)": 4.63}, "dipole_e_Å": -1.34, "other_bonds_since_the_reactants": "Al125–F203, Al150–F201, Al178–O212 and F200–Hf207 formed, and O112–Al178 parted"}, {"state": "the path's end", "is": "a minimum", "energy_eV": -4.0, "lengths_Å": {"Hf207–O180": 2.07, "O254–Al150": 1.68, "Hf207–O254": 5.01, "O180–Al150": 4.11}, "bonded_neighbours_Å": {"Al150": "O254 1.68, O154 1.82, F200 1.76, F203 1.80, F201 2.07", "O180": "Al178 1.87, Al108 1.89, Hf207 2.07", "Hf207": "O226 1.89, O240 1.91, O180 2.07, O212 2.11, F200 2.14", "O254": "C251 1.42, Al150 1.68"}, "bader_charges_e": {"Al150": 2.61, "O180": -1.58, "Hf207": 2.7, "O254": -1.42, "sum over the atoms from the gas": -0.06}, "gap_eV": {"r²SCAN+rVV10": 3.35, "HSE06-D3(BJ)": 4.31}, "dipole_e_Å": -1.44, "other_bonds_since_the_reactants": "Al125–F203, Al150–F201, Al178–O212 and F200–Hf207 formed, and O112–Al178 and Al168–F200 parted"}], "positions_Å": {"the saddle": "Al108 10.95 5.05 13.91; Al150 8.29 6.90 16.49; O154 8.42 7.60 14.80; Al178 13.36 5.41 15.62; O180 11.55 5.55 15.61; F200 10.05 7.22 16.63; F201 8.28 8.80 16.87; F203 7.23 5.75 15.66; Hf207 11.18 5.76 17.70; C208 15.03 7.16 18.22; C209 14.44 5.77 18.37; C210 13.93 5.53 19.78; C211 15.45 4.70 18.02; O212 13.30 5.68 17.43; H213 15.84 7.30 18.95; H214 15.46 7.31 17.23; H215 14.28 7.93 18.39; H216 13.18 6.26 20.07; H217 14.77 5.59 20.48; H218 13.50 4.54 19.86; H219 15.01 3.71 18.03; H220 16.26 4.72 18.75; H221 15.90 4.86 17.04; C222 10.36 2.44 20.17; C223 11.02 2.64 18.81; C224 10.29 1.87 17.72; C225 12.47 2.16 18.86; O226 10.99 4.02 18.48; H227 9.30 2.70 20.13; H228 10.44 1.39 20.48; H229 10.85 3.06 20.92; H230 10.32 0.79 17.91; H231 9.24 2.18 17.64; H232 10.78 2.08 16.77; H233 13.00 2.42 17.94; H234 13.00 2.61 19.70; H235 12.51 1.08 18.98; C236 12.28 8.59 20.70; C237 11.27 8.45 19.56; C238 9.86 8.72 20.09; C239 11.60 9.43 18.44; O240 11.30 7.12 19.06; H241 12.18 9.57 21.16; H242 12.09 7.82 21.46; H243 13.30 8.48 20.34; H244 9.66 8.08 20.95; H245 9.12 8.52 19.32; H246 9.77 9.76 20.41; H247 11.70 10.45 18.83; H248 12.53 9.16 17.94; H249 10.81 9.44 17.69; C250 7.12 4.06 18.36; C251 7.51 5.47 18.79; C252 8.03 5.48 20.22; C253 6.32 6.42 18.65; O254 8.57 5.97 17.94; H255 6.32 3.68 18.99; H256 6.79 4.05 17.32; H257 7.98 3.40 18.46; H258 7.32 4.99 20.89; H259 8.19 6.50 20.56; H260 8.98 4.95 20.27; H261 5.51 6.13 19.33; H262 5.90 6.38 17.64; H263 6.62 7.44 18.90", "the path's end": "Al108 10.92 5.06 13.86; Al150 7.75 7.00 16.53; O154 8.28 7.61 14.90; Al178 13.36 5.41 15.51; O180 11.52 5.72 15.53; F200 9.20 6.23 17.17; F201 8.64 8.81 16.97; F203 7.22 5.57 15.59; Hf207 11.28 5.95 17.57; C208 14.99 7.25 18.18; C209 14.46 5.83 18.29; C210 13.88 5.55 19.66; C211 15.53 4.80 17.97; O212 13.36 5.70 17.32; H213 15.73 7.44 18.96; H214 15.48 7.41 17.21; H215 14.18 7.98 18.27; H216 13.05 6.22 19.89; H217 14.65 5.69 20.43; H218 13.53 4.51 19.72; H219 15.12 3.80 17.93; H220 16.30 4.83 18.75; H221 16.03 5.01 17.02; C222 9.32 3.44 20.12; C223 10.35 3.16 19.04; C224 9.72 2.46 17.84; C225 11.52 2.35 19.58; O226 10.86 4.41 18.59; H227 8.49 4.03 19.72; H228 8.91 2.50 20.51; H229 9.77 3.99 20.94; H230 9.30 1.50 18.12; H231 8.92 3.08 17.41; H232 10.48 2.30 17.07; H233 12.28 2.22 18.81; H234 11.96 2.85 20.44; H235 11.18 1.36 19.89; C236 12.21 8.65 20.54; C237 11.18 8.72 19.41; C238 9.78 8.70 19.99; C239 11.42 9.97 18.56; O240 11.33 7.57 18.57; H241 12.10 9.53 21.18; H242 12.05 7.76 21.15; H243 13.23 8.64 20.15; H244 9.63 7.79 20.58; H245 9.03 8.74 19.21; H246 9.63 9.56 20.65; H247 11.37 10.87 19.17; H248 12.41 9.93 18.09; H249 10.67 10.05 17.77; C250 5.67 5.18 18.28; C251 5.76 6.67 18.59; C252 6.51 6.89 19.90; C253 4.36 7.28 18.67; O254 6.47 7.35 17.56; H255 5.12 4.65 19.06; H256 5.15 5.01 17.33; H257 6.67 4.74 18.21; H258 5.98 6.41 20.74; H259 6.60 7.95 20.11; H260 7.51 6.46 19.84; H261 3.80 6.86 19.50; H262 3.81 7.08 17.75; H263 4.44 8.36 18.81"}, "notes_on_the_results": {"doubts": ["Its top has no imaginary vibration among the atoms that were moved, so it's very flat, or needs more of the face to move.", "At the path's start Hf207–O254 parted already. No saddle was located for that, and one may lie higher."]}}], "other_sorts_that_were_searched": [{"sort": "a swap of its OtBu for the face's F", "equation": "F* + Hf(OtBu)₄ → OtBu* + HfF(OtBu)₃", "outcome": "The potential ranked it behind those above, so DFT didn't follow it."}], "rates": {"about": "Rates are by transition-state theory, from each named method's energies on r²SCAN+rVV10's structures, with a value for each temperature. The spread is the range of the methods' logarithms. rev-vdW-DF2 and optB88-vdW are close kin, so their agreement shows little. Gases are ideal, with their translation, rigid rotation, symmetry number and spin. Calculated vibrations are r²SCAN+rVV10's harmonic ones, of the whole molecule and of the surface's light atoms that it engages. A small imaginary one counts as real, and any under 50 cm⁻¹ is raised to that. Estimated vibrations come from a rule of ours, which turns a gas's rigid motions into soft vibrations and is fitted to calculated ones, so their prefactors are only typical ones. On 919 calculated states, most of them outside that fit, it misses the free energy's thermal part by 12% on average (about 13-fold in a rate at 280 °C), and by far more with bulky ligands, so it's shifted to match a like calculated state where there is one. Every site is taken to cover 0.2 nm², to match the calculated one, to ignore its neighbours and to trap each molecule that strikes it while it's empty. Desorption follows from that by detailed balance. “At once” marks a constant over kT/h, about 10¹³ s⁻¹, where this theory fails and no spread is given. A reaction's rate is how fast an unreacted site is converted for good, if that were its only reaction. A product can fall back until its by-product leaves, or until a further step uses it up, which is assumed to take a second. Only the time that a site spends unreacted is counted, so a rate can exceed that step's. The rate includes the wait for a molecule, so it can't exceed the collisions, and methods that all reach that limit may still differ on the barrier. Tunnelling, other conformers and a weakly bound molecule's free gliding are left out, so the spread isn't the whole error. These are single steps on an ideal face, and not rates of growth.", "celsius": [150, 250, 350, 450], "gas_pressure_Pa": 10, "log10_collisions_with_a_site_per_second": [4.1, 4.0, 4.0, 4.0], "the_whole_molecule": {"vibrations": "calculated", "entropy_of_adsorption_J_per_mol_K_at_250_C_and_1_bar": -303, "desorption": {"log10_prefactor_per_second_at_250_C": 23.6, "arrhenius_activation_energy_eV_at_250_C": {"r²SCAN+rVV10": 2.65, "rev-vdW-DF2": 2.12, "optB88-vdW": 2.68, "HSE06-D3(BJ)": 2.59, "ωB97M-V": 2.82}, "log10_rate_constant_per_second": {"r²SCAN+rVV10": [-7.9, -1.9, 2.2, 5.2], "rev-vdW-DF2": [-1.6, 3.2, 6.5, 8.8], "optB88-vdW": [-8.3, -2.2, 2.0, 4.9], "HSE06-D3(BJ)": [-7.3, -1.3, 2.7, 5.5], "ωB97M-V": [-10.0, -3.5, 0.8, 4.0], "spread": [8.4, 6.7, 5.7, 4.8]}}, "log10_share_of_sites_taken_if_it_did_not_react": {"r²SCAN+rVV10": [0.0, 0.0, 0.0, -1.2], "rev-vdW-DF2": [0.0, -0.1, -2.5, -4.9], "optB88-vdW": [0.0, 0.0, 0.0, -1.0], "HSE06-D3(BJ)": [0.0, 0.0, 0.0, -1.6], "ωB97M-V": [0.0, 0.0, 0.0, -0.3], "spread": [0.0, 0.1, 2.5, 4.6]}}, "reactions": [{"equation": "Hf(OtBu)₄ → Hf(OtBu)₃* + OtBu*", "vibrations": "calculated and estimated", "over_its_transition_state_from_the_bound_molecule": {"log10_prefactor_per_second_at_250_C": 14.7, "arrhenius_activation_energy_eV_at_250_C": {"r²SCAN+rVV10": 0.27, "rev-vdW-DF2": 0.32, "optB88-vdW": 0.24, "HSE06-D3(BJ)": 0.27, "ωB97M-V": 0.25}, "log10_rate_constant_per_second": {"r²SCAN+rVV10": [11.6, 12.1, 12.6, 12.9], "rev-vdW-DF2": [10.9, 11.6, 12.1, 12.5], "optB88-vdW": [11.9, 12.4, 12.8, 13.1], "HSE06-D3(BJ)": [11.5, 12.1, 12.5, 12.9], "ωB97M-V": [11.7, 12.3, 12.7, 13.0], "spread": [1.0, 0.8, 0.7, 0.6]}}, "log10_reverse_rate_constant_per_second": {"r²SCAN+rVV10": [-4.6, -1.2, 1.1, 2.8], "rev-vdW-DF2": [-4.7, -1.3, 1.0, 2.7], "optB88-vdW": [-4.7, -1.3, 1.0, 2.7], "HSE06-D3(BJ)": [-5.6, -2.1, 0.4, 2.2], "ωB97M-V": [-4.0, -0.7, 1.5, 3.1], "spread": [1.6, 1.4, 1.1, 0.9]}, "log10_chance_that_a_colliding_molecule_reacts_before_it_leaves": {"r²SCAN+rVV10": [0.0, 0.0, 0.0, 0.0], "rev-vdW-DF2": [0.0, 0.0, 0.0, 0.0], "optB88-vdW": [0.0, 0.0, 0.0, 0.0], "HSE06-D3(BJ)": [0.0, 0.0, 0.0, 0.0], "ωB97M-V": [0.0, 0.0, 0.0, 0.0], "spread": [0.0, 0.0, 0.0, 0.0]}, "log10_rate_per_site_per_second": {"r²SCAN+rVV10": [4.1, 4.0, 4.0, 4.0], "rev-vdW-DF2": [4.1, 4.0, 4.0, 3.9], "optB88-vdW": [4.1, 4.0, 4.0, 4.0], "HSE06-D3(BJ)": [4.1, 4.0, 4.0, 4.0], "ωB97M-V": [4.1, 4.0, 4.0, 4.0], "spread": [0.0, 0.0, 0.0, 0.1]}}]}, "notes_on_the_results": {"doubts": ["The face has rearranged under the bound molecule, in that 1 of its Al–O and 2 of its Al–F bonds parted. The binding includes that, and no barrier to it was searched for."]}, "run_times": ["placing of the adsorbate's starts, by geometry alone: 12 s on 4 vCPUs (AMD EPYC).", "relaxations with a learned potential, and not DFT, 2 runs (263 atoms): 4 to 104 s each on one shared H100.", "anneals by molecular dynamics, and relaxations with a learned potential, and not DFT, 3 runs (263 atoms): 47 to 73 s each on one shared H100.", "search for poses with the learned potential PET-MAD-S 1.6.0 and D3 (263 atoms): 4,059 s on 16 vCPUs (Intel Xeon).", "r²SCAN+rVV10 relaxation, with the learned potential PET-MAD choosing the steps, 11 runs (206 to 263 atoms): 109 to 1,138 s each on 16 vCPUs (AMD EPYC, Intel Xeon).", "r²SCAN+rVV10 single point, with a search for lower electronic states, 12 runs (206 to 263 atoms): 132 to 792 s each on 16 vCPUs (AMD EPYC, Intel Xeon).", "r²SCAN+rVV10 relaxation of a molecule in the DFT code, with the learned potential PET-MAD choosing the steps (57 atoms): 394 s on 16 vCPUs (Intel Xeon).", "r²SCAN+rVV10 single point of a molecule in the DFT code, with a search for lower electronic states (57 atoms): 93 s on 16 vCPUs (AMD EPYC).", "search for the step's paths with the learned potential PET-MAD and D3(BJ), 2 runs (263 atoms): 13,648 to 18,247 s each on 16 vCPUs (AMD EPYC).", "first guesses at the step's saddles with the learned potential PET-MAD and D3(BJ), 2 runs (263 atoms): 1,151 to 1,293 s each on 16 vCPUs (Intel Xeon).", "searches for saddles and their ends with a learned potential, and not DFT, 6 runs (263 atoms): 27 to 738 s each on one shared H100.", "turning groups about their bonds, with no energies, 2 runs: 3 to 6 s each on 4 vCPUs (AMD EPYC).", "checks of the proposed structures with the learned potential PET-MAD and D3(BJ), 2 runs (263 atoms): 1,368 to 4,576 s each on 8 vCPUs (Intel Xeon).", "r²SCAN+rVV10 search for saddles and their ends in the DFT code, with the learned potential PET-MAD choosing the steps, 2 runs (263 atoms): 642 to 5,353 s each on 32 vCPUs (AMD EPYC, Intel Xeon).", "rev-vdW-DF2 single point of a molecule in the DFT code, with a search for lower electronic states (57 atoms): 108 s on 16 vCPUs (Intel Xeon).", "optB88-vdW single point of a molecule in the DFT code, with a search for lower electronic states (57 atoms): 62 s on 16 vCPUs (Intel Xeon).", "HSE06-D3(BJ) single point of a molecule in the DFT code, with a search for lower electronic states (57 atoms): 216 s on 16 vCPUs (AMD EPYC).", "ωB97M-V single point of a molecule in the DFT code, with a search for lower electronic states (57 atoms): 444 s on 16 vCPUs (Intel Xeon).", "rev-vdW-DF2 single point, with a search for lower electronic states, 2 runs (206 to 263 atoms): 116 to 288 s each on 16 vCPUs (AMD EPYC, Intel Xeon).", "optB88-vdW single point, with a search for lower electronic states, 2 runs (206 to 263 atoms): 163 to 330 s each on 16 vCPUs (AMD EPYC, Intel Xeon).", "HSE06-D3(BJ) single point, with a search for lower electronic states, 2 runs (206 to 263 atoms): 691 to 818 s each on 16 vCPUs (AMD EPYC, Intel Xeon).", "a run of the DFT code that needed more memory, 4 runs (206 to 263 atoms): 444 to 1,745 s each on 16 vCPUs (AMD EPYC, Intel Xeon).", "ωB97M-V single point, with a search for lower electronic states, 2 runs (206 to 263 atoms): 1,055 to 2,034 s each on 32 vCPUs (AMD EPYC).", "rev-vdW-DF2 single points on 3 structures in the DFT code, with a search for lower electronic states, 2 runs (263 atoms): 424 to 1,183 s each on 16 vCPUs (AMD EPYC, Intel Xeon).", "optB88-vdW single points on 3 structures in the DFT code, with a search for lower electronic states, 2 runs (263 atoms): 1,078 to 1,286 s each on 16 vCPUs (Intel Xeon).", "HSE06-D3(BJ) single points on 3 structures in the DFT code, with a search for lower electronic states, 2 runs (263 atoms): 2,076 to 4,080 s each on 16 vCPUs (AMD EPYC, Intel Xeon).", "a run of the DFT code that needed more memory, 2 runs (263 atoms): 2,744 to 3,962 s each on 32 vCPUs (AMD EPYC, Intel Xeon).", "ωB97M-V single points on 3 structures in the DFT code, with a search for lower electronic states, 2 runs (263 atoms): 5,925 to 6,310 s each on 60 vCPUs (AMD EPYC, Intel Xeon).", "r²SCAN+rVV10 force constants by finite differences in the DFT code, 19 runs (57 to 263 atoms): 406 to 6,752 s each on 16 vCPUs (AMD EPYC, Intel Xeon)."]}